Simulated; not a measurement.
{"formula": "BaLa2CuO5", "space_group": "I4cm", "property": "magnetic ordering temperature, exchange couplings and magnons", "method": {"name": "r²SCAN+U (U = 3 eV on Cu) fit to collinear orders' energies, with a classical Monte Carlo", "program": "The DFT code and UppASD 6.0.2", "known_error": "Our tests had too few crystals with such spins to give its error."}, "notes": ["These values belong to the calculated collinear order, which may well not be the real one, and another order would have others.", "The couplings are from the energies of collinear orders, with the relaxed crystal held. 13 runs were made, in cells of up to 36 atoms. The k-meshes have 16 to 32 points.", "The magnons are from linear spin-wave theory without anisotropy.", "Without a U, this fit gave KCuF₃ five times its measured temperature, so with spins on Cu its temperatures may be far too high.", "The Curie–Weiss temperature is much rougher than an ordering temperature, and can have the wrong sign where couplings compete.", "A coupling's neighbours are the number of such pairs that an atom of its first site has, on average.", "With the same couplings, quantum spins S would have mean-field and Curie–Weiss temperatures (S + 1)/S times as large as these classical ones.", "With a U the couplings and magnons may still be too strong. Classical spins order too low, which can hide that in the temperature.", "The remaining notes are on the crystal's structure and ground state.", "In our tests on ten oxides and oxychlorides of divalent Cu, the gap in r²SCAN with a U missed measured ones by 0.4 eV on average, and was from 1.0 too narrow to 0.4 too wide.", "r²SCAN+U can choose the wrong magnetic order, or give one to a crystal that really has none.", "With a U, an order of the d orbitals can distort a crystal far more than it really does."], "caution": "The crystal's structure or ground state is in some doubt; see the notes after the results.", "values": {"curie_temperature_K": 3.3, "mean_field_temperature_K": 4.1, "curie_weiss_temperature_K": 4.1, "model_keeps_the_order": true, "magnon_bandwidth_meV": 3.5, "spin_wave_stiffness_meV_Å2": 13, "exchange_stiffness_pJ_per_m": 0.04, "mean_spins_with_what_they_induce_μB": {"Cu": 1.0}, "chief_couplings": [{"pair": "Cu–Cu", "distance_Å": 4.86, "neighbours": 4, "J_meV": 0.16}, {"pair": "Cu–Cu", "distance_Å": 5.83, "neighbours": 2, "J_meV": 0.04}, {"pair": "Cu–Cu", "distance_Å": 7.59, "neighbours": 4, "J_meV": 0.06}, {"pair": "Cu–Cu", "distance_Å": 7.59, "neighbours": 4, "J_meV": -0.01}, {"pair": "Cu–Cu", "distance_Å": 9.02, "neighbours": 8, "J_meV": 0.01}]}, "measured": ["Measured on La4Ba2Cu2O10 (422 phase, tetragonal, P4/mbm): Curie temperature 5.2 K."], "structure": {"cell": {"a": 6.879, "c": 11.658}, "sites": [["Ba", "4a", 0, 0, 0], ["La", "8c", 0.1738, 0.6738, 0.2488], ["Cu", "4b", 0.5, 0, 0.4948], ["O", "4a", 0, 0, 0.2502], ["O", "8c", 0.1416, 0.6416, 0.8831], ["O", "8c", 0.1434, 0.6434, 0.6192]], "relaxed_in": "r²SCAN+U (U = 3 eV on Cu)", "starting_structure": "a calculated one from the Alexandria database"}, "ground_state": {"method": "r²SCAN+U", "program": "dft", "energy_above_hull_meV_per_atom": 50, "magnetic_order": "ferromagnetic", "kind_of_order_is_decided_in_this_method": false}, "notes_on_the_results": {"notes": ["They are fitted to E = −Σ J e·e over pairs of unit vectors, so a positive J favours parallel spins. There are 6 couplings, out to 9.0 Å, which take in those of longer bonds. Of the couplings, 1 is too small to tell from none, and taken as none. The fit misses the energies by 0.00 meV per spin, where those energies span 0.87 meV per spin.", "All of one atom's couplings add up to: Cu +1.06 meV.", "In the model this order is stable against every small turn, so no spiral, canting or other order lies lower.", "The remaining notes are on the crystal's structure and ground state.", "The crystal's relaxation began in space group I4/mcm with 18 atoms in the primitive cell, and didn't keep that symmetry.", "The crystal lies 50 meV per atom above another structure of this formula, one from our own calculations in space group P4/mbm.", "The magnetic order is undecided, since the lowest states are too close to rank with confidence.", "The gap depends on the order: in r²SCAN+U and on the same k-points, another state, with opposed spins and no net moment, has a gap that is 0.08 eV wider."]}, "run_times": {"this_property": ["r²SCAN+U single point, 11 runs (spin-polarised): from 27 s (18 atoms, 32 k-points) to 72 s (36 atoms, 16 k-points) on 4 vCPUs (AMD EPYC), summing to 8.8 min.", "r²SCAN+U single point, 2 runs (36 atoms, 25 k-points, spin-polarised): 25 to 33 s each on 16 vCPUs (AMD EPYC).", "UppASD, classical Heisenberg Monte Carlo temperature scan with the model's ground state and spin waves (2 spins and 22 couplings per cell, supercells of some thousands of spins): 16 s on 16 vCPUs (Intel Xeon).", "Together these used 55 vCPU-minutes."]}}